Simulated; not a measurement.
{"formula": "La2ZrFe9", "space_group": "R-3m", "property": "magnetocrystalline anisotropy and orbital moments", "method": {"name": "r²SCAN with spin–orbit coupling, in the projected form, by second variation, summed by tetrahedra, without the spins' canting", "program": "dft", "known_error": "On 20 ferromagnetic metals in our tests, given their measured structures and orders, it had the measured easy direction for 16 and the anisotropy constant within a factor of two for 10, but another order can reverse its sign. r²SCAN has no unique form for spins that can tilt. On 60 random magnets with small cells, in the DFT code but with smearing, older PAW data and coarser k-meshes, the spin–orbit part in its multicollinear form, which we trust less, differed from the projected form's by a median of 21%, and had the other sign for 6."}, "notes": ["The anisotropy is for 0 K, and includes the dipolar energy. We haven't tested the orbital moments against measurements.", "An element's sites are numbered as they come in the structure.", "The remaining notes are on the crystal's structure and ground state.", "r²SCAN puts the magnetic metals Cr, Fe and Co too low in energy beside many of their compounds, so one that has been made can seem unstable, most of all where that element is among its competing phases.", "r²SCAN can give a metal moments that are too large, or that the real one lacks, and can choose the wrong order."], "values": {"anisotropy_constant_MJ_per_m3": -0.31, "anisotropy_energy_meV_per_magnetic_atom": -0.041, "easy_plane_at_right_angles_to": "c", "direction_is_clear_of_the_k_point_error": true, "field_that_turns_it_out_of_the_plane_T": 0.63, "spin_magnetisation_T": 1.23, "orbital_moments_μB": {"spins along c": {"La": -0.016, "Zr": -0.031, "Fe1": 0.019, "Fe2": 0.039, "Fe3": 0.037}, "spins along a": {"La": -0.013, "Zr": -0.026, "Fe1": 0.046, "Fe2": 0.047, "Fe3": 0.041}}}, "structure": {"cell": {"a": 5.086, "c": 25.506}, "sites": [["La", "6c", 0, 0, 0.1401], ["Zr", "3a", 0, 0, 0], ["Fe", "3b", 0, 0, 0.5], ["Fe", "6c", 0, 0, 0.3328], ["Fe", "18h", 0.1645, 0.8355, 0.4107]], "relaxed_in": "r²SCAN", "starting_structure": "a guess, made by putting other elements into a known structure and scaling its cell"}, "ground_state": {"method": "r²SCAN", "program": "dft", "energy_above_hull_meV_per_atom": 178, "magnetic_order": "ferrimagnetic"}, "notes_on_the_results": {"notes": ["Spin–orbit coupling is added to the collinear state by second variation. In r²SCAN the spin moments within atomic spheres are La −0.38, Zr −0.75, Fe1 2.67, Fe2 2.73, Fe3 2.67 μB. The magnetic atoms are taken to be those of Fe1, Fe2 and Fe3.", "The spins lie in the plane at right angles to c. Along c they cost 0.041 meV per magnetic atom more, so K = −0.308 MJ/m³, to within about 0.046 from the k-points and how they are summed.", "In meV per magnetic atom, the energy along a less that along c is made of −0.059 from spin–orbit coupling in second variation with smearing, +0.000 from removing the smearing and +0.018 from the dipolar fields between the atoms (without a sample's shape). Half the change in each element's spin–orbit energy is La +0.114, Zr −0.008, Fe −0.164. That splits what two elements cause together equally between them, and would add up to the first part if second order were exact.", "Orbital moments are means over a site's atoms, projected on orthogonalised (Löwdin) atomic orbitals, in second variation, and positive where parallel to the atom's spin.", "As a magnet it has no easy axis, and so no magnetic hardness.", "The dipolar part is summed over the spin density of the run without spin–orbit coupling. It leaves out each atom's field on itself, taking an atom to be all the points that lie nearest to it. With touching spheres as the atoms, it would be +0.019 meV per magnetic atom, in place of +0.018.", "In its projected form, r²SCAN sees the spin density only along the direction that is being tested, so a tilt of the spins away from that direction has no exchange field. Symmetry lets the spins cant when they lie along some of these directions. The projected form leaves out the energy of that canting, which can exceed the whole anisotropy, and reverse its sign.", "The finest k-mesh has 2,048 points. The directions' energies are summed on it by tetrahedra, which have no smearing but converge more slowly with the k-mesh. The density, the spin and orbital moments and the elements' shares have a Gaussian smearing of 0.1 eV. The PAW data and the cutoff, of 561 eV, are the defaults of the DFT code."]}, "run_times": {"this_property": ["r²SCAN single point (12 atoms, 256 k-points, spin-polarised): 46 s on 4 vCPUs (Intel Xeon).", "NumPy and SciPy, dipolar sum over the spin density: 11 s on 4 vCPUs (Intel Xeon).", "r²SCAN single point with force-theorem magnetic anisotropy, continued from the converged state (12 atoms, 256 k-points, 2,048-point k-mesh for the non-self-consistent bands, spin-polarised): 6.2 min on 4 vCPUs (Intel Xeon).", "Together these used 29 vCPU-minutes."]}}